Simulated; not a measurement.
{"formula": "Mn2Pt5Ga", "space_group": "Pbam", "property": "Bader charges", "method": {"name": "r²SCAN, with Bader's analysis of the density", "program": "our DFT code", "known_error": "In our tests on over 100 crystals, our DFT code's and VASP's mean charges of an element differed by 0.01 e in the median, and by about 0.3 e at most, in perchlorates, where our DFT code's match a calculation with all the electrons."}, "notes": ["Sites are numbered by element in the order of the structure's list, and are given only where an element's atoms differ by 0.05 e or more.", "A Bader charge is not an oxidation state: in a salt it's usually smaller, and in an alloy it also counts how the atoms share the space.", "Our own script averages the atoms' charges, and gives any maximum of the density on a bond between two like atoms of a non-metal or metalloid to those atoms.", "Electrons between the atoms, as in an electride, count as an atom's unless the density has a maximum there.", "The values leave out spin–orbit coupling.", "The remaining notes are on the crystal's structure and ground state.", "r²SCAN can give a metal moments that are too large, or that the real one lacks, and can choose the wrong order."], "values": {"mean_charges_e": {"Mn": 1.09, "Pt": -0.6, "Ga": 0.83}, "charges_of_unlike_sites_e": {"Pt1": -0.61, "Pt2": -0.64, "Pt3": -0.56}, "mean_basin_volumes_Å3": {"Mn": 9.7, "Pt": 17.8, "Ga": 10.6}}, "structure": {"cell": {"a": 5.485, "b": 10.822, "c": 4.004}, "sites": [["Mn", "4g", 0.2001, 0.1368, 0], ["Pt", "2b", 0, 0, 0.5], ["Pt", "4g", 0.2072, 0.3895, 0], ["Pt", "4h", 0.0482, 0.7424, 0.5], ["Ga", "2d", 0, 0.5, 0.5]], "relaxed_in": "r²SCAN", "starting_structure": "a calculated one from the Alexandria database"}, "ground_state": {"method": "r²SCAN", "program": "our DFT code", "energy_above_hull_meV_per_atom": 0, "magnetic_order": "antiferromagnetic"}, "run_times": {"this_property": ["Our DFT code, r²SCAN single point with Bader charges (32 atoms, 180 k-points, spin-polarised): 1.8 min on 16 vCPUs (AMD EPYC)."]}}